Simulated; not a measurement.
{"formula": "La4IrPtSe2", "space_group": "P2/m", "property": "Bader charges", "method": {"name": "r²SCAN+rVV10, with Bader's analysis of the density", "program": "our DFT code", "known_error": "In our tests on over 100 crystals, our DFT code's and VASP's mean charges of an element differed by 0.01 e in the median, and by about 0.3 e at most, in perchlorates, where our DFT code's match a calculation with all the electrons."}, "notes": ["A Bader charge is not an oxidation state: in a salt it's usually smaller, and in an alloy it also counts how the atoms share the space.", "Our own script averages the atoms' charges, and gives any maximum of the density on a bond between two like atoms of a non-metal or metalloid to those atoms.", "Electrons between the atoms, as in an electride, count as an atom's unless the density has a maximum there.", "The values leave out spin–orbit coupling."], "values": {"mean_charges_e": {"La": 1.58, "Ir": -1.88, "Pt": -1.71, "Se": -1.36}, "mean_basin_volumes_Å3": {"La": 22.4, "Ir": 32.7, "Pt": 32.9, "Se": 33.7}}, "structure": {"cell": {"a": 7.24, "b": 4.175, "c": 7.736, "beta": 107.86}, "sites": [["La", "2m", 0.2499, 0, 0.7721], ["La", "2n", 0.2375, 0.5, 0.227], ["Ir", "1a", 0, 0, 0], ["Pt", "1e", 0.5, 0.5, 0], ["Se", "1f", 0, 0.5, 0.5], ["Se", "1g", 0.5, 0, 0.5]], "relaxed_in": "r²SCAN+rVV10", "starting_structure": "a calculated one from the Alexandria database"}, "ground_state": {"method": "r²SCAN+rVV10", "program": "our DFT code", "energy_above_hull_meV_per_atom": 43, "magnetic_order": "none"}, "run_times": {"this_property": ["Our DFT code, r²SCAN+rVV10 single point with Bader charges (8 atoms, 384 k-points): 21 s on 16 vCPUs (AMD EPYC)."]}}